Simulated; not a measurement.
{"formula": "HfCrB4", "space_group": "Cmmm", "property": "magnetic ground state among collinear orders", "method": {"name": "r²SCAN", "program": "dft", "known_error": "On metals of V to Ni other than oxides and halides in our tests, it told rightly whether a magnet has a net moment or is an antiferromagnet in 82 of 96, made strong magnets' net moments 14% too large on average, and gave moments to 13 of 22 that have no magnetic order. Its competing phases and elements may have used any of our builds. Put on one zero, their energies agreed within 0.13 meV per atom in nine of ten, but about one magnetic run in fifty ended in another state."}, "notes": ["The moments are spins alone, and a site's is that within a sphere whose radius is about 0.4 of its atom's shortest bond.", "The values with spin–orbit coupling rest on a further run, with no atom moved and the spins started along c. All the others leave it out.", "r²SCAN puts the magnetic metals Cr, Fe and Co too low in energy beside many of their compounds, so one that has been made can seem unstable, most of all where that element is among its competing phases.", "Plain r²SCAN's moments in the antiferromagnetic metals that we tested were about right where the measured ones are large, but 1 to 2 μB too high where those are about 2 μB or less. Plain r²SCAN also gives moments, small or large, to many metals that have no magnetic order."], "caution": "Some of these results are doubtful; see the notes after them.", "values": {"magnetic_order": "antiferromagnetic", "kind_of_order_is_decided_in_this_method": true, "net_moment_μB_per_formula_unit": 0.0, "site_moments_μB": {"Cr": [1.2, -1.2]}, "with_spin_orbit": {"sizes_of_spin_moments_μB": {"Cr": 1.19}}, "without_it_on_the_same_k_points": {"sizes_of_spin_moments_μB": {"Cr": 1.19}}, "list_of_orders": [{"order": "the ground state's order (spins opposed in all of the Cr–Cr pairs at 2.51 Å, none at 3.27 Å, all at 4.64 Å and none at 4.68 Å)", "energy_meV_per_magnetic_atom": -9.3}, {"order": "spins opposed in all of the Cr–Cr pairs at 2.51 Å, none at 3.27 Å, all at 4.64 Å and all at 4.68 Å", "energy_meV_per_magnetic_atom": -5.0}, {"order": "spins opposed in none of the Cr–Cr pairs at 2.51 Å, none at 3.27 Å, all at 4.64 Å and half at 4.68 Å", "energy_meV_per_magnetic_atom": -2.2}, {"order": "parallel spins", "energy_meV_per_magnetic_atom": 0}]}, "structure": {"cell": {"a": 7.142, "b": 9.133, "c": 3.266}, "sites": [["Hf", "4i", 0, 0.1987, 0], ["Cr", "4g", 0.3275, 0, 0], ["B", "4h", 0.1203, 0, 0.5], ["B", "4j", 0, 0.4058, 0.5], ["B", "8q", 0.2248, 0.3409, 0.5]], "relaxed_in": "r²SCAN", "starting_structure": "a calculated one, made by putting other elements into a structure from the Materials Project or the Crystallography Open Database and relaxing it with the learned potential PET-OMat"}, "ground_state": {"method": "r²SCAN", "program": "dft", "energy_above_hull_meV_per_atom": 22}, "notes_on_the_results": {"notes": ["By their coarse meshes of k-points, the list's energies can be several meV off.", "Spins are opposed in all of the Cr–Cr pairs at 2.46 Å and in none at 3.27 Å. The spins form (100) layers 1.1 to 2.5 Å apart, two up and two down.", "This is the lowest state found from 18 collinear starts. The list's distances and energies, per Cr, are from rougher runs with fewer k-points, on the structure relaxed from parallel spins. With the two compared states relaxed and with the full k-points, this state lies 14.7 meV per Cr below parallel spins. The list leaves out further states, from +10.3 up."]}}